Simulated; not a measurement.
{"formula": "Mg8RuAu2", "space_group": "Immm", "property": "electric field gradients and quadrupole couplings", "method": {"name": "r²SCAN", "program": "dft", "known_error": "These runs use's own PAW data, which differ from the ground state's."}, "notes": ["The gradients are for atoms at rest. Vzz is the tensor's principal value of largest size. A coupling is the size of eQVzz/h, for the isotope's tabulated quadrupole moment Q (Stone, IAEA, INDC(NDS)-0833, 2021). A site's number counts its element's sites in the structure's order.", "Spin–orbit coupling is left out, which can move the gradients at and beside Au. In our tests it moved some heavy elements' by next to nothing, and Bi's in Bi₂Se₃ by over half."], "caution": "Some of these results are doubtful; see the notes after them.", "structure": {"cell": {"a": 4.474, "b": 7.554, "c": 12.155}, "sites": [["Mg", "4g", 0, 0.3041, 0], ["Mg", "4i", 0, 0, 0.138], ["Mg", "8l", 0, 0.2218, 0.3475], ["Ru", "2b", 0, 0.5, 0.5], ["Au", "4j", 0.5, 0, 0.3024]], "relaxed_in": "r²SCAN", "starting_structure": "a calculated one from the Alexandria database"}, "values": {"sites": {"Mg1": {"Vzz_1e21_V_per_m2": -0.26, "asymmetry": 0.94, "isotope": "25Mg", "quadrupole_coupling_size_MHz": 1.26, "highest_NQR_line_MHz": 0.338}, "Mg2": {"Vzz_1e21_V_per_m2": 1.88, "asymmetry": 0.48, "isotope": "25Mg", "quadrupole_coupling_size_MHz": 9.06, "highest_NQR_line_MHz": 2.61}, "Mg3": {"Vzz_1e21_V_per_m2": -1.33, "asymmetry": 0.65, "isotope": "25Mg", "quadrupole_coupling_size_MHz": 6.39, "highest_NQR_line_MHz": 1.79}, "Ru": {"Vzz_1e21_V_per_m2": 5.46, "asymmetry": 0.98, "isotope": "101Ru", "quadrupole_coupling_size_MHz": 60.7, "highest_NQR_line_MHz": 16.1}, "Au": {"Vzz_1e21_V_per_m2": 3.62, "asymmetry": 0.84, "Vzz_axis": "along b", "isotope": "197Au", "quadrupole_coupling_size_MHz": 47.8, "highest_NQR_line_MHz": 26.6}}}, "ground_state": {"method": "r²SCAN", "program": "dft", "energy_above_hull_meV_per_atom": 58, "magnetic_order": "none"}, "notes_on_the_results": {"notes": ["At Au, a coarser mesh of k-points changes the gradient by 10%.", "By Löwdin's projections in the DFT code, Au's d orbitals hold 9.82 electrons, and dxy + dx²−y² − (dxz + dyz)/2 − dz² is 0.00, with z along the axis of Vzz. These counts move charge from anions to cations, so they compare only between sites with like neighbours, and to about 0.03 electron. A positive imbalance makes Vzz more positive, but uneven p orbitals, which aren't counted, often outweigh it.", "The gradient at Au is less sure than the known error says. Those of linear gold(I) were 11 to 38% too small, and those of square-planar gold(III) up to 1.9 mm/s off, most of all where the measured one is near zero.", "At Mg1, Mg2, Mg3 and Ru, a coarser mesh of k-points may change the gradient by up to a quarter, or by 0.04 × 10²¹ V/m² where it is small.", "Where the asymmetry is near 1, Vzz's sign and axis say little."]}, "run_times": {"this_property": ["r²SCAN single point with electric field gradients (11 atoms, 1,080 k-points): 2.3 min on 4 vCPUs (Intel Xeon).", "r²SCAN single point with electric field gradients on a coarser k-mesh as a check (11 atoms, 480 k-points): 31 s on 4 vCPUs (Intel Xeon).", "r²SCAN single point (11 atoms, 480 k-points): 13 s on 16 vCPUs (AMD EPYC).", "Together these used 15 vCPU-minutes."]}}